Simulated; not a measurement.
{"formula": "Na2NiPuO6", "space_group": "P2_1/c", "property": "orbital make-up of the electronic states", "method": {"name": "r²SCAN+U (U = 2.4 eV on Ni and 1 eV on Pu), with Löwdin's projections of the states", "program": "dft", "known_error": "We haven't tested it with a U on an f shell, and without a U another choice of orbitals often changes a share by 10 to 60% of itself, and typically moves a centre by 0.1 eV, or by 0.3 for an early metal's d and 0.7 for a metal's p."}, "notes": ["The DFT code projects the states on free atoms' orbitals, made orthogonal by Löwdin's method, and our own script averages over energy, so counts and shares are approximate.", "A shell's centre is the mean energy of the middle 80% of its filled states, over all its element's atoms, and its marks are the means around their 10% and 90% points. Its count includes its share of the bonds, so a formally empty shell has one too.", "What a shell has below the lowest energy that is counted, as in the 2s bands of N, O and F, is left out, so its count can be short.", "Energies are from the valence-band top, and states are counted down to −12 eV. A shell may have gaps between its marks, so its centre is a mean and needn't be a level. Weight in a distant band can pull a mark far out, and the centre too.", "The U lowers the filled states of the shell that it acts on and raises the empty ones, so these figures depend on its size.", "In reality the 5f states of Pu are much changed by spin–orbit coupling and by correlation, which are left out, so their figures are only a rough guide.", "The shares of the highest filled and the lowest empty state are means over any states that are degenerate with them. Those within 0.3 eV can differ, since a flatter band nearby can outweigh that state.", "The rest of the states lies in shells that aren't named, such as most elements' outer s, or in no orbital, as between the atoms. Most metals' empty p shells aren't projected on, so their neighbours' counts and shares take in part of that weight.", "The d shell of Pu is wide enough to take in part of the neighbours' states, so its weight in the filled states can be too high.", "The remaining notes are on the crystal's structure and ground state.", "In our tests on oxides, the gap in r²SCAN with a U missed measured ones by 0.5 eV on average, and was about as often too wide as too narrow.", "r²SCAN+U can choose the wrong magnetic order, or give one to a crystal that really has none."], "caution": "The crystal's structure or ground state is in some doubt; see the notes after the results.", "structure": {"cell": {"a": 5.493, "b": 5.463, "c": 9.414, "beta": 125.81}, "sites": [["Na", "4e", 0.2417, 0.0329, 0.7456], ["Ni", "2a", 0, 0, 0], ["Pu", "2d", 0.5, 0, 0.5], ["O", "4e", 0.1596, 0.2214, 0.4583], ["O", "4e", 0.2567, 0.7221, 0.4563], ["O", "4e", 0.3205, 0.0237, 0.241]], "relaxed_in": "r²SCAN+U (U = 2.4 eV on Ni and 1 eV on Pu)", "starting_structure": "a calculated one from the Alexandria database"}, "values": {"filled_shells": {"Ni 3d": {"electrons_per_atom": 8.0, "centre_eV": -3.45, "lower_mark_eV": -5.2, "upper_mark_eV": -1.1}, "Pu 6d": {"electrons_per_atom": 1.7, "centre_eV": -3.71, "lower_mark_eV": -5.1, "upper_mark_eV": -2.3}, "Pu 5f": {"electrons_per_atom": 4.8, "centre_eV": -2.28, "lower_mark_eV": -4.0, "upper_mark_eV": -1.2}, "O 2p": {"electrons_per_atom": 4.7, "centre_eV": -2.55, "lower_mark_eV": -4.8, "upper_mark_eV": -0.7}}, "shares_within_0.3_eV_of_the_valence_band_top_percent": {"O 2p": 75, "Pu 5f": 11, "Ni 3d": 8, "the rest": 5}, "shares_within_0.3_eV_of_the_conduction_band_bottom_percent": {"O 2p": 43, "Pu 5f": 26, "Ni 3d": 24, "Pu 6d": 1, "the rest": 6}, "shares_of_the_highest_filled_state_percent": {"O 2p": 74, "Pu 5f": 14, "Ni 3d": 7, "the rest": 5}, "shares_of_the_lowest_empty_state_percent": {"O 2p": 40, "Pu 5f": 31, "Ni 3d": 22, "Pu 6d": 1, "the rest": 6}, "other_spins_edge_below_the_valence_band_top_eV": 0.39, "other_spins_edge_above_the_conduction_band_bottom_eV": 1.3, "top_and_bottom_have_opposite_spins": false}, "ground_state": {"method": "r²SCAN+U", "program": "dft", "energy_above_hull_meV_per_atom": 104, "magnetic_order": "ferromagnetic"}, "notes_on_the_results": {"notes": ["The remaining notes are on the crystal's structure and ground state.", "The ground state's moments on plutonium are the spins alone, without the orbital moments that spin–orbit coupling brings. The real moments on plutonium, and their order, may be quite different, or they may vanish.", "The electrons with a U may settle in several states, and this is the lowest that a search found in this cell."]}, "run_times": {"this_property": ["r²SCAN+U single point with density of states (20 atoms, 144 k-points, 800-point k-mesh for the density of states, spin-polarised): 99 s on 16 vCPUs (AMD EPYC)."]}}